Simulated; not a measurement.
{"formula": "PtZn2Al", "space_group": "Pmmn", "property": "electric field gradients and quadrupole couplings", "method": {"name": "r²SCAN", "program": "dft", "known_error": "These runs use's own PAW data, which differ from the ground state's."}, "notes": ["The gradients are for atoms at rest. Vzz is the tensor's principal value of largest size. A coupling is the size of eQVzz/h, for the isotope's tabulated quadrupole moment Q (Stone, IAEA, INDC(NDS)-0833, 2021).", "Spin–orbit coupling is left out, which can move the gradients at and beside Pt. In our tests it moved some heavy elements' by next to nothing, and Bi's in Bi₂Se₃ by over half.", "We haven't compared a gradient at Pt with measurement, so the known error doesn't cover it."], "caution": "Some of these results are doubtful; see the notes after them.", "values": {"sites": {"Pt": {"Vzz_1e21_V_per_m2": -3.87, "asymmetry": 0.11, "Vzz_axis": "along c"}, "Zn": {"Vzz_1e21_V_per_m2": -1.87, "asymmetry": 0.09, "isotope": "67Zn", "quadrupole_coupling_size_MHz": 5.52, "highest_NQR_line_MHz": 1.65}, "Al": {"Vzz_1e21_V_per_m2": 1.13, "asymmetry": 0.08, "isotope": "27Al", "quadrupole_coupling_size_MHz": 4.01, "highest_NQR_line_MHz": 1.2}}}, "structure": {"origin_choice": 2, "cell": {"a": 4.446, "b": 5.333, "c": 4.797}, "sites": [["Pt", "2a", 0.25, 0.25, 0.1604], ["Zn", "4e", 0.25, 0.0039, 0.6509], ["Al", "2b", 0.25, 0.75, 0.1271]], "relaxed_in": "r²SCAN", "starting_structure": "a calculated one from the Open Quantum Materials Database"}, "ground_state": {"method": "r²SCAN", "program": "dft", "energy_above_hull_meV_per_atom": 101, "magnetic_order": "none"}, "notes_on_the_results": {"notes": ["At Pt, a coarser mesh of k-points changes the gradient by 6%.", "By Löwdin's projections in the DFT code, Pt's d orbitals hold 9.22 electrons, and dxy + dx²−y² − (dxz + dyz)/2 − dz² is −0.03, with z along the axis of Vzz. These counts move charge from anions to cations, so they compare only between sites with like neighbours, and to about 0.03 electron. A positive imbalance makes Vzz more positive, but uneven p orbitals, which aren't counted, often outweigh it.", "The gradient at Pt is what is left of large parts that cancel.", "At Zn and Al, a coarser mesh of k-points may change the gradient by up to a quarter, or by 0.04 × 10²¹ V/m² where it is small.", "The remaining notes are on the crystal's structure and ground state.", "Another structure of this formula, one from Alexandria in space group P6_3/mmc, lies 63 meV per atom below the crystal."]}, "run_times": {"this_property": ["r²SCAN single point with electric field gradients (8 atoms, 3,432 k-points): 82 s on 4 vCPUs (Intel Xeon).", "r²SCAN single point with electric field gradients on a coarser k-mesh as a check (8 atoms, 1,620 k-points): 38 s on 4 vCPUs (Intel Xeon).", "r²SCAN single point (8 atoms, 784 k-points): 30 s on 4 vCPUs (Intel Xeon).", "Together these used 10 vCPU-minutes."]}}